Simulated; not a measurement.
{"formula": "Sc4HfRu5", "space_group": "P4/mmm", "property": "relaxed structure and formation energy", "method": {"name": "r²SCAN", "program": "dft", "known_error": "On alloys and other crystals with few anions or none in our tests, it missed measured formation enthalpies by 0.05 eV per atom and volumes by 1.5% on average. Its competing phases and elements may have used any of our builds. Put on one zero, their energies agreed within 0.13 meV per atom in nine of ten, but about one magnetic run in fifty ended in another state."}, "notes": ["A learned potential took the relaxation's first steps, and DFT finished it. No distortion of lower symmetry was looked for, except any that an order of spins or orbitals brings, so the crystal may be unstable against one.", "The values with spin–orbit coupling rest on a further run, with no atom moved. All the others leave it out.", "The hull is built from a list of measured and predicted phases of these elements, in the same method. Most of those were relaxed by a learned potential and then loosely by DFT, which in a few left the potential's cell as it was.", "In our tests the cohesive energies of 22 transition metals missed by 0.4 eV per atom on average, and a compound carries its elements' errors in proportion.", "The states at the Fermi level are averaged over about 0.1 eV.", "A label such as Sc1 counts that element's sites, in the structure's order.", "The formation energy is relative to hcp Sc (ferromagnetic in r²SCAN, unlike the real metal; the moments lower that metal by about 40 meV per Sc atom), hcp Hf and hcp Ru.", "Our list of phases has no other structure of this formula, so none was compared."], "structure": {"cell": {"a": 3.201, "c": 15.998}, "sites": [["Sc", "2g", 0, 0, 0.2021], ["Sc", "2g", 0, 0, 0.4005], ["Hf", "1a", 0, 0, 0], ["Ru", "1d", 0.5, 0.5, 0.5], ["Ru", "2h", 0.5, 0.5, 0.0982], ["Ru", "2h", 0.5, 0.5, 0.2999]], "relaxed_in": "r²SCAN", "before_relaxation": {"source": "a calculated one from the Alexandria database", "space_group": "P4/mmm", "cell": {"a": 3.219, "c": 16.057}, "sites": [["Sc", "2g", 0, 0, 0.2024], ["Sc", "2g", 0, 0, 0.4004], ["Hf", "1a", 0, 0, 0], ["Ru", "1d", 0.5, 0.5, 0.5], ["Ru", "2h", 0.5, 0.5, 0.0981], ["Ru", "2h", 0.5, 0.5, 0.3001]]}}, "values": {"formation_energy_eV_per_atom": -0.64, "energy_above_hull_meV_per_atom": 4, "cohesive_energy_eV_per_atom": 6.04, "band_gap_eV": 0.0, "states_at_fermi_level_per_eV_per_atom": 0.59, "unenhanced_sommerfeld_coefficient_mJ_per_K2_per_mol_of_atoms": 1.4, "density_g_per_cm3": 8.75, "volume_Å3_per_atom": 16.39, "magnetic_order": "none", "formation_energy_with_spin_orbit_eV_per_atom": -0.64, "band_gap_with_spin_orbit_eV": 0.0, "states_at_fermi_level_with_spin_orbit_per_eV_per_atom": 0.61, "dimensions_of_bonding": 3, "is_polar": false, "nearest_neighbours_Å": {"Sc–Ru": 2.75, "Hf–Ru": 2.76}, "neighbours": {"Sc1": "8 Ru (4 at 2.75 and 4 at 2.81 Å), 5 Sc (1 at 3.17 and 4 at 3.20 Å) and 1 Hf at 3.23 Å", "Sc2": "8 Ru (4 at 2.77 and 4 at 2.78 Å) and 6 Sc (1 at 3.17, 1 at 3.18 and 4 at 3.20 Å)", "Hf": "8 Ru at 2.76 Å, 4 Hf at 3.20 Å and 2 Sc at 3.23 Å", "Ru1": "8 Sc at 2.77 Å and 6 Ru at 3.20 Å", "Ru2": "4 Hf at 2.76 Å, 4 Sc at 2.81 Å and 6 Ru (1 at 3.14, 4 at 3.20 and 1 at 3.23 Å)", "Ru3": "8 Sc (4 at 2.75 and 4 at 2.78 Å) and 6 Ru (5 at 3.20 and 1 at 3.23 Å)"}, "lowest_mixture_of_other_formulas": [{"formula": "Sc5HfRu6", "space_group": "Immm", "share_of_atoms": 0.9, "formation_energy_eV_per_atom": -0.63, "structure_is_from": "Alexandria"}, {"formula": "ScHfRu2", "space_group": "Fm-3m", "share_of_atoms": 0.1, "formation_energy_eV_per_atom": -0.764, "structure_is_from": "the Materials Project"}], "energy_above_that_mixture_meV_per_atom": 4}, "notes_on_the_results": {"notes": ["The relaxed crystal is itself among the listed phases, one from Alexandria.", "No lower state came from starting with parallel or opposed spins."]}, "run_times": {"relaxation_and_ground_state": ["The learned potential PET-MAD, first guess at the structure, which DFT may not use (10 atoms): 15 s on 4 vCPUs (Intel Xeon).", "r²SCAN single point, 7 runs (10 atoms): from 12 s (256 k-points, light settings) to 23 s (256 k-points, spin-polarised, light settings) on 4 vCPUs (AMD EPYC), summing to 2.2 min.", "r²SCAN single point, 4 runs (20 atoms, 128 k-points, spin-polarised, light settings): 9 to 17 s each on 16 vCPUs, summing to 57 s.", "r²SCAN relaxation (10 atoms, 256 k-points, 5 steps): 10 s on 16 vCPUs (AMD EPYC).", "r²SCAN single point with band energies (10 atoms, 288 k-points, bands at 145 k-points): 11 s on 16 vCPUs (AMD EPYC).", "r²SCAN single point with density of states (10 atoms, 162 k-points, 1,296-point k-mesh for the density of states): 20 s on 4 vCPUs (AMD EPYC).", "r²SCAN+SOC single point with density of states (10 atoms, 162 k-points, 1,296-point k-mesh for the density of states): 29 s on 16 vCPUs (AMD EPYC).", "Together these used 40 vCPU-minutes."]}}